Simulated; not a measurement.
{"formula": "YCu4Au", "space_group": "F-43m", "property": "surface energy and work function", "of": {"face": "(1 1 1)", "terminations": ["3 Cu, with Au at 1.53 Å beneath it as cut", "Y, with Cu at 0.52 Å beneath it as cut"]}, "method": {"name": "r²SCAN on a slab", "program": "dft", "known_error": "In our r²SCAN tests, work functions were 0.2 eV too low on average and up to 0.7 (37 faces of 16 crystals), and five elements' mean surface energies within 21% of measurement; compounds' are untested."}, "notes": ["The surface stress is rough: in our test on one face of a metal, it went from 0.8 to 1.9 N/m with the mesh and the thickness.", "The cut breaks 27.7 Y–Cu (2.93 Å), 13.9 Cu–Au (2.93 Å), 13.9 Cu–Cu (2.52 Å) and 4.6 Y–Au (3.06 Å) bonds per nm², for the two new faces together.", "The slab's two sides differ, so its energy and stress are their means, and any pair of numbers is in the order of the terminations.", "The slab is bare and stoichiometric. A learned potential (PET-OMat) chose its cut and starting positions, from which r²SCAN relaxed it, with its middle held. A reconstruction may have been missed, and no other thickness was tried.", "The values leave out spin–orbit coupling."], "values": {"mean_surface_energy_J_per_m2": 1.5, "work_function_eV": [4.25, 3.0], "mean_tensile_surface_stress_averaged_over_directions_N_per_m": 1.9, "outer_atoms_move_out_from_slab_middle_A": [{"Cu": -0.09}, {"Y": -0.06}]}, "structure": {"cell": {"a": 7.068}, "sites": [["Y", "4a", 0, 0, 0], ["Cu", "16e", 0.624, 0.624, 0.624], ["Au", "4c", 0.25, 0.25, 0.25]], "relaxed_in": "r²SCAN", "starting_structure": "a calculated one from the Open Quantum Materials Database", "slab": {"atoms": 24, "thickness_A": 16.3, "surface_cell": {"a": 5.0, "b": 5.0, "gamma": 120.0}}}, "ground_state": {"method": "r²SCAN", "program": "dft", "energy_above_hull_meV_per_atom": 0, "magnetic_order": "none"}, "notes_on_the_results": {"notes": ["Another cut of this face gives 1.51 J/m², as the mean of its two sides."]}, "run_times": {"this_property": ["The learned potential PET-OMat, first guess at the structure, which DFT may not use (6 atoms): 10 s on 4 vCPUs (Intel Xeon).", "The learned potential PET-OMat, screening and relaxations of candidate slabs, 3 runs (at most 112 atoms): from 58 s (1 face) to 3.0 min (7 faces) on 16 vCPUs (AMD EPYC), summing to 5.0 min.", "r²SCAN relaxation in a fixed cell, 7 runs (cell with vacuum): from 14 s (24 atoms, 64 k-points, 4 steps) to 98 s (48 atoms, 32 k-points, 4 steps) on 16 vCPUs, summing to 5.2 min.", "r²SCAN single point, 9 runs: from 13 s (24 atoms, 121 k-points, cell with vacuum) to 1.7 min (48 atoms, 64 k-points, cell with vacuum) on 16 vCPUs, summing to 8.2 min.", "r²SCAN single point, 3 runs (6 atoms): from 49 s (1,936 k-points) to 1.7 min (2,288 k-points) on 4 vCPUs (AMD EPYC), summing to 3.4 min.", "Together these used 5.1 vCPU-hours.", "These runs were for 7 cuts of its faces together."]}}